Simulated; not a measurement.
{"material": "amorphous Sn₇₈Si₂₂ oxide", "nominal_atomic_percent": {"O": 66.67, "Si": 7.33, "Sn": 26.0}, "how_its_cells_were_made": "The learned potential PET-MAD-S 1.6 cooled 6 melts of about 100 atoms (starting temperature 3100 to 3900 K) at 69 to 86 K/ps, with its pressure corrected to DFT's, to 45% of their starting temperature, and then to 300 K in a few ps. VASP, in r²SCAN+rVV10 without spin, then relaxed each glass's atoms and volume at 0 K. Springs kept the hot anions from pairing. So fast a quench leaves more disorder than a real glass has, and the composition may really crystallise or unmix.", "cell": "Number 2 of 6. One cell's values scatter about the glass's.", "atoms_in_the_cell": {"O": 68, "Si": 8, "Sn": 26}, "structure": {"method": "A learned potential's quench, last relaxed in r²SCAN+rVV10 by our DFT code.", "cubic_cell_side_angstrom": 10.998, "positions_angstrom": {"O": [[9.18, 2.51, 10.81], [0.89, 8.42, 2.42], [4.29, 4.74, 3.8], [5.68, 10.98, 7.43], [1.6, 10.94, 8.31], [2.28, 10.99, 0.77], [4.41, 6.74, 2.16], [2.8, 0.99, 3.33], [8.29, 10.65, 7.5], [10.98, 5.09, 10.36], [3.3, 5.1, 9.43], [0.18, 0.49, 2.74], [1.92, 3.6, 3.89], [7.96, 5.64, 3.85], [7.37, 9.07, 5.96], [9.29, 6.76, 9.07], [6.66, 10.48, 9.74], [6.59, 2.5, 10.79], [5.31, 8.36, 4.66], [2.88, 5.67, 6.36], [4.93, 4.17, 0.78], [0.96, 6.64, 8.4], [8.19, 7.66, 0.41], [3.78, 10.43, 5.34], [8.1, 5.15, 0.79], [10.47, 4.74, 7.74], [3.6, 9.41, 2.14], [2.96, 7.61, 10.79], [5.94, 9.25, 0.77], [8.15, 4.28, 9.38], [5.59, 6.71, 10.59], [4.2, 7.68, 8.31], [7.67, 3.85, 6.22], [10.02, 2.28, 5.04], [8.86, 10.77, 3.99], [6.28, 5.4, 8.24], [9.66, 7.77, 3.49], [7.05, 0.96, 5.21], [7.19, 7.94, 2.99], [3.68, 9.86, 9.62], [10.66, 4.96, 4.76], [10.48, 9.02, 7.44], [0.17, 9.75, 5.06], [4.91, 3.99, 6.82], [2.24, 6.42, 3.86], [5.73, 10.62, 3.21], [7.58, 1.76, 8.62], [2.02, 8.77, 6.93], [5.94, 5.98, 5.81], [0.41, 7.21, 5.6], [2.51, 2.3, 8.88], [8.01, 0.53, 1.31], [0.16, 0.82, 10.38], [2.54, 5.22, 1.57], [0.94, 9.06, 10.08], [5.53, 1.93, 2.19], [10.78, 2.79, 1.85], [6.97, 7.95, 8.88], [8.16, 2.86, 3.12], [1.58, 1.06, 5.47], [8.58, 6.9, 6.4], [1.66, 3.51, 6.54], [9.86, 9.87, 1.22], [10.39, 0.99, 7.43], [10.32, 5.7, 2.06], [9.11, 9.56, 9.59], [4.06, 2.01, 5.42], [4.2, 1.51, 0.22]], "Si": [[7.85, 2.79, 9.84], [3.12, 0.81, 4.93], [6.98, 0.26, 8.33], [3.34, 5.69, 2.91], [10.62, 5.8, 8.97], [5.33, 2.67, 0.72], [6.42, 4.73, 6.71], [0.59, 8.71, 6.22]], "Sn": [[0.69, 2.14, 3.74], [1.98, 8.98, 0.89], [7.98, 9.67, 0.28], [7.24, 1.09, 3.15], [4.07, 0.37, 1.97], [1.26, 1.78, 7.38], [2.3, 8.24, 8.81], [0.84, 5.39, 6.49], [3.4, 3.86, 5.32], [8.53, 8.39, 7.7], [3.87, 5.75, 0.19], [7.48, 6.14, 9.92], [2.71, 0.67, 9.92], [10.08, 1.0, 1.04], [7.18, 7.29, 5.0], [0.33, 6.58, 3.56], [8.47, 6.65, 2.13], [5.33, 8.69, 9.83], [10.38, 9.65, 3.21], [5.3, 8.49, 2.65], [9.04, 0.62, 5.85], [8.83, 4.0, 4.62], [4.25, 5.7, 7.86], [5.74, 10.23, 5.54], [10.74, 10.45, 8.98], [9.92, 4.22, 0.73]]}}, "density": {"method": "The volume that VASP's r²SCAN+rVV10 gave after the learned potential's quench.", "known_error": "It was 4% from the measured density (root mean square) in 45 oxide glasses and dense films.", "g_per_cm3": 5.49}, "thermal_conductivity": {"method": "Calculated by the harmonic theory of Allen and Feldman, in r²SCAN+rVV10 without spin, by our plane-wave PAW DFT code. That relaxed the cell's atoms again at its volume, to 0.003 eV/Å, and found its force constants by perturbation theory, at 500 eV and Γ. They were interpolated to 4×4×4 wavevectors, with the long-ranged forces of the Born charges. A mode's diffusivity sums its couplings to the others by the heat flux, and we gave that sum's delta function a Gaussian's standard deviation of 1.2 meV, which is four spacings of the lower half of the modes. The modes have Bose–Einstein statistics, and the structure is frozen at every temperature. Anharmonicity, the long free paths of sound waves, any electrons' heat and a film's interfaces are left out.", "known_error": "It usually reads low, and it failed its check on films. For about 55 bulk oxide glasses at room temperature, it gave a median 0.8 of the measured value, and 0.65 to 1.1 for eight in ten. About a quarter of those were measured as diffusivities, which we multiplied by our own heat capacities. For 19 oxide and nitride films the median was 0.8 too, but that range was 0.5 to 1.6, and it predicted the changes between one laboratory's films no better than assuming none. In–Zn and In–Ga–Zn oxides read 0.45 to 0.75, and no oxide of Hf or Zr could be checked. Other temperatures are nearly unchecked, and the cold values can be much lower still, as Si₃N₄'s was at 100 K.", "at_300_k_w_per_m_k": 0.701, "along_x_y_and_z_at_300_k_w_per_m_k": [0.651, 0.69, 0.762], "by_temperature_w_per_m_k": {"100 K": 0.39, "150 K": 0.515, "200 K": 0.6, "250 K": 0.66, "300 K": 0.701, "400 K": 0.752, "500 K": 0.781, "600 K": 0.798}}, "dielectric_response": {"method": "Perturbation theory in r²SCAN+rVV10 by our DFT code, on a shifted 2×2×2 mesh, with the ions' part from the harmonic modes at Γ. One soft mode can dominate that part in a cell.", "known_error": "These weren't themselves checked against measurements. In 356 oxide cells both constants were a median 2% above those of a method in VASP, whose static constant erred by about 25% against measured oxides. That one was 1.6 to 1.8 times too high for five of nine films with much La or Zr, and only 0.4 to 0.6 of the four highest measured constants, those of Nb₂O₅, SrTa₂O₆, LaLuO₃ and a bismuth borate.", "electronic_dielectric_constant": 3.72, "static_dielectric_constant": 11.1, "mean_born_charges_e": {"O": -1.93, "Si": 3.35, "Sn": 4.02}}, "run_times": ["r²SCAN+rVV10 relaxation, perturbation theory with a field and Allen–Feldman sums in our DFT code (102 atoms): 772 s on 16 vCPUs (AMD EPYC)."]}